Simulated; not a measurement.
{"what": "The least recoil energy that knocks SiF₃ off a surface, as in sputtering and in the ion step of plasma atomic layer etching", "surface": "bare Si(100), with buckled dimers (p(2×2)), then modified (added HF: 8 in the cell, or 6.8 per nm²)", "kick": "It's given to the group SiF₃, led by its Si, along the outward normal. All its atoms get the same velocity, whereas a real collision usually hits one. Of a recoil of the Si alone, only 33% would be the motion of the group as a whole, so its threshold could be quite different.", "series": "Other records change the material, its ending, the modifier, its coverage, the kicked atoms or the angle.", "method": "Born–Oppenheimer molecular dynamics in plane-wave PAW DFT, with r²SCAN in VASP, a cutoff of 400 eV and no dipole correction. It has a shifted 2×2 mesh, Gaussian smearing of 0.08 eV, whose free energy it follows, and the PAW files F, H and Si.", "search": "The kicked atoms are given one common velocity, and the rest start still, at 0 K. Velocity Verlet moves them on VASP's forces, with no thermostat and a time step that keeps each move under about 0.1 Å. As bonds stretch, the electrons are solved again from spin-polarised starts, and a lower state is taken. A trial near the threshold then goes back to about where that state became the lower. The energy that it still gains is added to the outward motion of the kicked atoms and their ligands. A trial ends once the leading atom has turned back, or has come clear, with whatever it carries, by 2.5 Å more than the covalent radii's sum and at least 4 Å, or by 0.8 Å less once it's over the whole slab and pulled by under 0.2 eV/Å. One that does neither in 1.6 ps or 700 steps, or that nears the slab's next image, counts as not leaving. One that is clear counts as leaving if it has energy to spare. That is its kinetic energy along the normal, less the binding that remains and the numerical drift of the total energy, of which a hot molecule, or one with atoms that weren't kicked, is charged only its rise's share. The binding comes from the slab and the fragment calculated apart, each neutral and as it stands. Kicks are tried until one that takes it off and one that doesn't lie within 6%. That assumes that a stronger kick never does less, which can fail where the atom runs into others or can take them with it. Where that seemed likely, a weaker kick was tried too.", "limits": "This is one site and one direction, and counts only the first flight. What leaves is taken to be neutral, and the electrons stay in their lowest state that was found. Their total spin is free to change, which a real flight may be too quick for, and would then cost more. There are no vibrations, which would spread the threshold, and no spin–orbit coupling, which would lower it for a heavy open-shell atom. It isn't the ion energy at which sputtering begins, since an ion passes on only part of its energy, and that has to be turned outwards.", "check_against_measurements": "Three thresholds in r²SCAN were checked against electron-beam damage. A threshold's largest part is the energy to free an atom, which was checked by 24 elements' cohesive energies, without zero-point or spin–orbit terms. In r²SCAN those are a mean of 0.36 eV (6%) off, and the differences between elements 0.51 eV (25%), of which 94% have the right sign. The three thresholds meet the marks that were set beforehand, but those differences miss theirs, of 20%, so a comparison between elemental solids is rough. Si's own cohesive energy is 4.67 eV, 0.2% over its sublimation enthalpy at 298 K (CODATA, 1989). Its bonds to other elements weren't checked.", "slab": "F₈H₂₄Si₅₆, over 118 Å². The slab was cut from the bulk crystal, with 7 atomic layers and an H-capped back. The lowest 2 layers and their H are held. Of the surface before its modification: The p(2×2) buckling stands in for the real face's closely related c(4×2). The modified layer is the lowest, in r²SCAN+rVV10 in our DFT code, of those that learned potentials proposed after 16,973 trial structures. A plasma leaves a layer that is less ordered, and often thicker. Its lattice is r²SCAN+rVV10's, from our DFT code. Its free atoms were relaxed in r²SCAN in VASP, to a largest force of 0.04 eV/Å.", "threshold_in_r²SCAN": {"eV": 4.66, "between_eV": [4.64, 4.895], "found": "where the spare energy vanishes, by interpolation", "the_Si_leaves_just_above_it_as": "SiF₃", "ratio_to_the_frozen_removal_energy": 1.5}, "the_kicked_atoms": {"about": "In r²SCAN, before the kick. Bonds are judged by distance, up to 1.25 times the covalent radii's sum, but none is counted between a compound's cations, and only one for an H on a non-metal. Bader's charges scatter by about 0.1 e between like atoms, and divide a bond between the host's own atoms unreliably.", "kicked_mass_Da": 85.1, "depth_of_the_Si_under_the_highest_atom_Å": 1.17, "bonds_to_the_rest_Å": {"Si–Si": [2.31]}, "bonds_within_the_group_Å": {"Si–F": [1.58, 1.59, 1.59]}, "Bader_charges_e": {"the_kicked_Si": 2.13, "the_whole_group": -0.37, "mean_of_the_atoms_that_hold_it": {"Si": 0.15}}, "the_slab's_gap_on_these_k_points_eV": 1.91}, "frozen_removal_energy": {"about": "The energy to take the kicked atoms far away with every atom frozen, theirs and the slab's, as single points on the r²SCAN structure. The slab and the free atoms are each neutral, and each the lowest that a few starting spins led to. The other methods start from r²SCAN's electronic states, and only rVV10 has long-range dispersion. Nothing relaxes, so it's more than a desorption energy.", "eV": {"r²SCAN": 3.1, "r²SCAN+rVV10": 3.26, "PBEsol": 3.19, "RPBE": 2.79, "HSE06": 3.12}, "the_methods": "agree that it costs energy", "spread_eV": 0.48, "spread_%_of_r²SCAN's": 15.3, "moments_in_r²SCAN_μB": {"free SiF₃": 1, "the slab that is left": 1.0}}, "trials_in_r²SCAN": [{"kick_eV": 4.64, "outcome": "SiF₃ comes clear, but would fall back", "after_fs": 157, "steps_calculated": 107, "highest_rise_of_the_group's_centre_Å": 2.56, "kinetic_energy_along_the_normal_eV": 0.13, "binding_that_remains_eV": 0.15, "spare_eV": -0.02, "gained_by_changes_of_spin_state_eV": 0.04, "drift_of_the_total_energy_%_of_the_kick": -0.1}, {"kick_eV": 4.895, "outcome": "SiF₃ leaves", "after_fs": 141, "steps_calculated": 98, "highest_rise_of_the_group's_centre_Å": 2.68, "kinetic_energy_along_the_normal_eV": 0.39, "binding_that_remains_eV": 0.13, "spare_eV": 0.27, "gained_by_changes_of_spin_state_eV": 0.03, "drift_of_the_total_energy_%_of_the_kick": -0.2}], "the_slowest_flight_that_left": {"about": "In r²SCAN, after the kick of 4.895 eV. The rise, the kinetic energy and the pull are along the normal, for the centre of mass of the kicked atoms with any ligands that hung on them, less any that have broken away. Their moment is that within the PAW spheres, which hold only part of it.", "columns": ["fs", "rise_Å", "kinetic_energy_eV", "the_cell's_potential_energy_eV", "pull_back_eV_per_Å", "moment_μB"], "rows": [[16.3, 0.53, 4.15, 0.65, 2.04, 0.0], [34.3, 1.04, 3.02, 1.51, 2.28, 0.0], [53.8, 1.5, 2.0, 2.41, 2.17, 0.0], [82.3, 2.01, 0.98, 3.42, 1.73, 0.0], [122.8, 2.51, 0.46, 3.91, 0.58, 0.41]], "hardest_pull_eV_per_Å": 2.29, "at_a_rise_of_Å": 0.88, "as_SiF₃_comes_clear": {"angle_from_the_normal_deg": 21, "kinetic_energy_of_its_sideways_motion_eV": 0.06, "kinetic_energy_of_its_rotation_and_vibration_eV": 0.06, "kinetic_energy_of_the_slab_eV": 0.48, "largest_move_of_an_atom_of_the_slab_Å": 0.45}}, "tests_of_the_method": {"The frozen removal energy in r²SCAN on a Γ-centred 3×3 mesh": {"eV": 3.11, "difference_eV": 0.01, "difference_%": 0.2}}, "structure": {"about": "In Å, with atoms counted from 0.", "cell": [[10.872, 0.0, 0.0], [0.0, 10.872, 0.0], [0.0, 0.0, 26.2]], "symbols": ["Si", "Si", "Si", "Si", "Si", "Si", "Si", "Si", "Si", "Si", "Si", "Si", "Si", "Si", "Si", "Si", "H", "H", "H", "H", "H", "H", "H", "H", "H", "H", "H", "H", "H", "H", "H", "H", "Si", "Si", "Si", "Si", "Si", "Si", "Si", "Si", "Si", "Si", "Si", "Si", "Si", "Si", "Si", "Si", "Si", "Si", "Si", "Si", "H", "F", "Si", "Si", "Si", "Si", "Si", "Si", "Si", "Si", "Si", "Si", "Si", "Si", "Si", "Si", "Si", "Si", "Si", "Si", "Si", "Si", "H", "F", "H", "H", "H", "F", "F", "H", "F", "H", "H", "F", "F", "F"], "positions": [[5.436, 5.436, 2.928], [8.154, 8.154, 2.928], [5.436, 0.0, 2.928], [8.154, 2.718, 2.928], [0.0, 5.436, 2.928], [2.718, 8.154, 2.928], [0.0, 0.0, 2.928], [2.718, 2.718, 2.928], [9.513, 6.795, 4.287], [1.359, 9.513, 4.287], [9.513, 1.359, 4.287], [1.359, 4.077, 4.287], [4.077, 6.795, 4.287], [6.795, 9.513, 4.287], [4.077, 1.359, 4.287], [6.795, 4.077, 4.287], [4.622, 4.638, 2.007], [6.25, 6.233, 2.007], [7.356, 7.339, 2.007], [8.951, 8.968, 2.007], [4.644, 10.056, 2.0], [6.227, 0.815, 2.0], [7.338, 1.927, 2.0], [8.969, 3.509, 2.0], [0.791, 6.251, 2.0], [10.08, 4.62, 2.0], [3.533, 8.945, 2.0], [1.903, 7.362, 2.0], [0.814, 0.798, 2.007], [10.057, 10.074, 2.007], [1.92, 1.904, 2.007], [3.515, 3.532, 2.007], [8.15, 5.439, 5.641], [0.028, 8.123, 5.642], [8.133, 0.021, 5.641], [10.864, 2.726, 5.647], [1.357, 6.785, 7.087], [4.064, 9.517, 7.002], [1.353, 1.364, 6.996], [4.079, 4.071, 6.912], [-0.048, 5.41, 8.447], [2.738, 8.192, 8.425], [-0.034, -0.042, 8.286], [2.753, 2.753, 8.292], [4.166, 6.806, 9.69], [6.788, 9.423, 9.689], [4.011, 1.369, 9.714], [6.761, 4.159, 9.732], [-0.079, 2.698, 13.09], [5.939, 7.656, 10.931], [2.222, 0.47, 10.951], [5.387, 2.751, 11.006], [3.363, 6.022, 10.648], [-1.246, 3.777, 13.108], [13.583, 0.007, 5.641], [5.464, 2.689, 5.642], [13.567, -5.416, 5.643], [16.3, -2.712, 5.642], [6.802, 1.36, 7.084], [9.505, 4.086, 7.015], [6.792, -4.073, 6.988], [9.514, -1.365, 6.909], [5.401, -0.032, 8.415], [8.18, 2.761, 8.439], [5.401, -5.468, 8.28], [8.19, -2.688, 8.285], [9.605, 1.36, 9.702], [12.224, 3.985, 9.715], [9.45, -4.026, 9.743], [12.179, -1.319, 9.727], [5.156, -2.436, 12.977], [11.407, 2.175, 10.926], [7.642, -4.911, 10.978], [10.805, -2.656, 11.078], [12.994, 4.793, 10.682], [3.604, -2.748, 13.117], [7.98, -5.26, 12.379], [8.795, 0.587, 10.666], [9.941, -1.773, 11.907], [5.29, -0.857, 13.093], [6.323, 1.855, 11.951], [2.582, 0.12, 12.35], [5.866, -3.042, 14.256], [7.558, 10.233, 10.654], [11.639, -3.493, 11.979], [4.464, 3.624, 11.988], [-0.607, 1.43, 13.884], [1.11, 3.31, 13.939]], "held_atoms": [0, 1, 2, 3, 4, 5, 6, 7, 8, 9, 10, 11, 12, 13, 14, 15, 16, 17, 18, 19, 20, 21, 22, 23, 24, 25, 26, 27, 28, 29, 30, 31], "kicked_atoms": [48, 53, 86, 87], "direction_of_the_kick": [0, 0, 1], "moves_of_over_0.2_Å_by_the_end_of_the_trial_at_4.895_eV": {"Si 39": [-0.12, -0.04, 0.18], "Si 40": [0.01, -0.07, 0.19], "Si 42": [-0.02, 0.17, 0.27], "Si 43": [-0.17, 0.02, 0.27], "Si 46": [-0.12, -0.02, 0.19], "Si 48": [0.16, -0.11, 2.64], "Si 50": [0.05, -0.05, 0.39], "F 53": [0.27, -0.2, 3.26], "Si 61": [0.04, 0.12, 0.18], "Si 63": [0.07, -0.02, 0.19], "Si 66": [-0.01, 0.07, 0.4], "Si 67": [-0.07, 0.01, 0.38], "Si 69": [0.02, 0.12, 0.19], "Si 71": [0.03, -0.02, 0.45], "H 74": [-0.01, 0.09, 0.26], "H 77": [-0.07, 0.0, 0.28], "H 81": [0.12, -0.12, 0.35], "F 86": [0.32, -0.27, 2.43], "F 87": [0.36, -0.3, 2.41]}}, "run_times": ["r²SCAN relaxation in VASP (88 atoms): 670 s on 32 vCPUs (AMD EPYC).", "single point in VASP (r²SCAN), 6 runs (84 to 88 atoms): 113 to 340 s each on 32 vCPUs (AMD EPYC, Intel Xeon).", "single points of a free atom or molecule in VASP, in several spin states (r²SCAN), 3 runs (4 atoms): 51 to 62 s each on 16 vCPUs (AMD EPYC).", "a leg of a r²SCAN trajectory in VASP, 4 runs (88 atoms): 1,226 to 4,559 s each on 32 vCPUs (AMD EPYC, Intel Xeon).", "single points in VASP (r²SCAN, r²SCAN+rVV10, PBEsol, RPBE), 2 runs (84 to 88 atoms): 151 to 341 s each on 32 vCPUs (AMD EPYC, Intel Xeon).", "single points of a free atom or molecule in VASP, in several spin states (r²SCAN, r²SCAN+rVV10, PBEsol, RPBE) (4 atoms): 59 s on 16 vCPUs (AMD EPYC).", "r²SCAN single point in VASP, with Bader's charges by critic2 (88 atoms): 179 s on 32 vCPUs (AMD EPYC).", "single points in VASP (r²SCAN, HSE06), 2 runs (84 to 88 atoms): 988 to 1,876 s each on 32 vCPUs (AMD EPYC, Intel Xeon).", "single points of a free atom or molecule in VASP, in several spin states (r²SCAN, HSE06) (4 atoms): 62 s on 16 vCPUs (AMD EPYC)."]}